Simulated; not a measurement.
{"formula": "URuSi", "space_group": "Pnma", "property": "magnetic ground state among collinear orders", "method": {"name": "r²SCAN", "program": "dft", "known_error": "On compounds of Ce, Yb and the actinides in our tests, it told rightly whether a magnet has a net moment or is an antiferromagnet in 29 of 41, and gave moments to 30 of 43 that have no magnetic order."}, "notes": ["The moments are spins alone, and a site's is that within a sphere whose radius is about 0.4 of its atom's shortest bond.", "The values with spin–orbit coupling rest on a further run, with no atom moved and the spins started along c. All the others leave it out. A small change in an actinide's spin doesn't show that the coupling matters little.", "A partly filled 5f shell has several states in r²SCAN, and a calculation can end in one that is up to 0.1 eV per atom above the lowest, with another gap and another ranking of the magnetic orders. In our tests, r²SCAN's volumes for metals with moments on uranium ran from 4% too small to 7% too large.", "The moments on uranium are the spins alone, without the orbital moment, which opposes the spin and is usually as large or larger. The real moments on uranium, and their order, may be quite different, and in many such metals they vanish.", "DFT can miss strong correlation in the 5f bands of uranium, so the real states at the Fermi level may be quite different.", "r²SCAN can give a metal moments that are too large, or that the real one lacks, and can choose the wrong order."], "caution": "Some of these results are doubtful; see the notes after them.", "values": {"magnetic_order": "antiferromagnetic", "kind_of_order_is_decided_in_this_method": true, "net_moment_μB_per_formula_unit": 0.0, "site_moments_μB": {"U": [2.03, -2.03, 1.98, -1.98], "Ru": [0.07, -0.07, 0.04, -0.04]}, "with_spin_orbit": {"sizes_of_spin_moments_μB": {"U": 1.84}}, "without_it_on_the_same_k_points": {"sizes_of_spin_moments_μB": {"U": 2.01}}, "list_of_orders": [{"order": "the ground state's order (spins opposed in none of the U–U pairs at 3.17 Å and half at 3.78 Å)", "energy_meV_per_magnetic_atom": -7.2}, {"order": "parallel spins, with some smaller moments reversed", "energy_meV_per_magnetic_atom": 0}, {"order": "spins opposed in none of the U–U pairs at 3.17 Å and all at 3.78 Å", "energy_meV_per_magnetic_atom": 0.8}, {"order": "spins opposed in half of the U–U pairs at 3.17 Å and half at 3.78 Å", "energy_meV_per_magnetic_atom": 13.1}, {"order": "spins opposed in all of the U–U pairs at 3.17 Å and all at 3.78 Å", "energy_meV_per_magnetic_atom": 19.7}]}, "structure": {"cell": {"a": 7.232, "b": 4.32, "c": 6.79}, "sites": [["U", "4c", 0.0207, 0.25, 0.169], ["Ru", "4c", 0.362, 0.25, 0.9318], ["Si", "4c", 0.1976, 0.25, 0.6116]], "relaxed_in": "r²SCAN", "starting_structure": "a calculated one from the Materials Project"}, "measured": ["Measurements find no magnetic order, by magnetic and heat-capacity measurements (Buschow et al., Journal of Applied Physics, 1991)."], "ground_state": {"method": "r²SCAN", "program": "dft", "energy_above_hull_meV_per_atom": 20}, "notes_on_the_results": {"notes": ["By their coarse meshes of k-points, the list's energies can be several meV off.", "Learned potentials relaxed some other structures of this formula and put them higher, and DFT didn't calculate them, so one may still be lower.", "Spins are parallel out to 3.17 Å, and opposed in half of the U–U pairs at 3.78 Å and in none at 4.32 Å. The spins form (101) layers 1.7 to 3.3 Å apart, two up and two down.", "This is the lowest state found from 22 collinear starts. The list's distances and energies, per U, are from rougher runs with fewer k-points, on one structure close to the final one. With the full k-points, and relaxed only where that promised a gain, this state lies 6.8 meV per U below parallel spins. Relaxing this order promised next to no gain, so its structure is the one to which the parallel start relaxed. The list leaves out further states.", "Its starting structure has U atoms only 2.90 Å apart, so it was also relaxed from the more open forms that r²SCAN gives UIrSi and URhSi. Its ground state, which is the lowest of the three, comes from one of those."]}}